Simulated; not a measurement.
{"formula": "K2TlLaBr6", "space_group": "R3", "property": "spin–orbit splittings at the band edges", "method": {"name": "r²SCAN with spin–orbit coupling", "program": "dft", "known_error": "In our tests on 11 semiconductors with no atom heavier than tellurium, r²SCAN's split-off energies were typically 5% under the measured ones (in Carrier and Wei, arXiv:cond-mat/0403409), while its gaps are usually too narrow, and its spin splittings have had only one test against measurement (Sakano et al., arXiv:1205.3005)."}, "notes": ["The bands, and so the gap, were made self-consistent with spin–orbit coupling, with no atom moved.", "Coordinates of k are in the reciprocal axes of the conventional cell.", "The remaining notes are on the crystal's structure and ground state.", "Without spin–orbit coupling, the gap in r²SCAN+rVV10 of a halide of Tl or Pb is typically about 10% too narrow.", "With spin–orbit coupling a gap in r²SCAN+rVV10 is usually too narrow, so it needn't be nearer the real one than the gap without."], "values": {"r²SCAN_gap_without_the_coupling_eV": 3.89, "r²SCAN_gap_with_the_coupling_eV": 3.76, "valence_top_at": "zone-boundary point k = (0, 0, 1.5)", "conduction_bottom_at": "near k = (0.08, 0.25, 1.33)", "valence_spin_splitting_meV": 0, "valence_spin_splitting_coefficient_α_eV_Å": 0.09, "conduction_spin_splitting_meV": 31}, "structure": {"cell": {"a": 8.135, "c": 20.445}, "sites": [["K", "3a", 0, 0, 0], ["K", "3a", 0, 0, 0.4861], ["Tl", "3a", 0, 0, 0.2085], ["La", "3a", 0, 0, 0.6971], ["Br", "9b", 0.0028, 0.381, 0.4371], ["Br", "9b", 0.0532, 0.6682, 0.2722]], "relaxed_in": "r²SCAN+rVV10", "starting_structure": "a calculated one from the Alexandria database"}, "ground_state": {"method": "r²SCAN+rVV10", "program": "dft", "energy_above_hull_meV_per_atom": 76, "magnetic_order": "none"}, "notes_on_the_results": {"notes": ["Without the coupling, neither edge is a threefold level that lies clear of the other bands, so no split-off energy is given.", "Spins at the valence edge: the band's two branches lie within 1 meV of each other. Near the zone-boundary point k = (0, 0, 1.5) they part by 2αk, with a linear coefficient α of 0.09 eV Å across [0 0 1] and next to nothing along it. The spins circle round the point at right angles to k, in Rashba's pattern. Their component along any one axis makes up at most 50% of their squared length, with each direction of k weighted by its splitting squared. Rashba's pattern makes up 99% of the spins' squared length, with the same weights.", "Spins at the conduction edge: the band's two branches lie 31 meV apart. The edge is a valley away from the k-points at which time reversal makes them meet, so it has no linear coefficient. Of such points the band comes nearest to the edge at the zone-boundary point k = (0, 0.5, 1), 11 meV higher, near which its branches part by 2αk, with α of 0.10 eV Å roughly along [1 3 0], under 0.05 roughly along [1 3 3], and next to nothing at right angles to both."]}, "run_times": {"this_property": ["r²SCAN single point, 2 runs (10 atoms): 8 s (3×3×3 k-mesh) and 22 s (5×5×5 k-mesh) on 4 vCPUs (Intel Xeon).", "r²SCAN single point with band energies, 2 runs (10 atoms, 3×3×3 k-mesh): 24 s (bands at 33 k-points) and 35 s (bands at 43 k-points) on 4 vCPUs (Intel Xeon).", "r²SCAN+SOC single point with band energies (10 atoms, 3×3×3 k-mesh, with a search for the band edges over many further k-points): 35 s on 16 vCPUs (Intel Xeon).", "Together these used 15 vCPU-minutes."]}}